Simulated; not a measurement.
{"formula": "Bi3AsTe3", "space_group": "P2_1/m", "property": "phonon spectrum", "method": {"name": "harmonic phonons by finite displacements in r²SCAN+rVV10", "program": "Our DFT code for the forces and phonopy 4.13 for the interpolation, with our own scripts for the force constants and sums", "known_error": "In our tests of r²SCAN, 11 of 136 crystals with a measured structure had an imaginary mode, and in 7 crystals whose lowest mode was at 20i to 73i cm⁻¹, VASP's lay within 9 cm⁻¹ of it."}, "notes": ["The force constants are from frozen waves at 8 distinct wavevectors, on a superlattice that is at least 8 Å across.", "The LO–TO splitting is from Born charges and ε∞ found by perturbation theory in our DFT code with r²SCAN.", "The optical frequencies at Γ are without the shift of the longitudinal modes.", "The zone's boundary is listed only where a wave doubles the cell.", "The dispersion's lines are in the reciprocal axes of the conventional cell, and run from Γ up to the wave that doubles the primitive cell. A point with * is interpolated, which is least sure for the lowest branches, and can make a real mode imaginary. At ζ = 0 the longitudinal modes have their shift for that direction. On a superlattice under 10 Å across, a low mode with * can be off by half or more, as one was in our test of HfVGe.", "A negative frequency is an imaginary one.", "Wavevectors q are in the reciprocal axes of the conventional cell.", "The vibrations are calculated without spin–orbit coupling, which can shift them with such heavy atoms.", "The remaining notes are on the crystal's structure and ground state.", "Without spin–orbit coupling, the gap in r²SCAN+rVV10 of a compound of Pb, Bi or Po can be far wider than the real one, as it is in PbTe and Bi₂Te₃.", "With spin–orbit coupling a gap in r²SCAN+rVV10 is usually too narrow, so it needn't be nearer the real one than the gap without."], "caution": "Some of these results are doubtful; see the notes after them.", "structure": {"cell": {"a": 8.811, "b": 4.335, "c": 12.25, "beta": 90.6}, "sites": [["Bi", "2e", 0.0887, 0.25, 0.372], ["Bi", "2e", 0.1245, 0.25, 0.8703], ["Bi", "2e", 0.6139, 0.25, 0.3596], ["As", "2e", 0.1251, 0.25, 0.6265], ["Te", "2e", 0.1377, 0.25, 0.1291], ["Te", "2e", 0.6235, 0.25, 0.1186], ["Te", "2e", 0.6249, 0.25, 0.6332]], "relaxed_in": "r²SCAN+rVV10", "starting_structure": "a calculated one from the Alexandria database"}, "values": {"has_imaginary_modes": true, "most_imaginary_frequency_cm-1": -44, "most_imaginary_at": "Γ", "highest_frequency_cm-1": 159, "optical_frequencies_at_gamma_cm-1": [-44, 20, 22, 24, 28, 33, 34, 42, 43, 44, 47, 56, 60, 60, 64, 65, 68, 73, 78, 81, 83, 85, 90, 91, 92, 93, 99, 101, 106, 111, 114, 131, 135, 135, 136, 138, 140, 152, 154], "highest_longitudinal_frequency_at_gamma_cm-1": 155, "frequencies_at_zone_boundary_cm-1": {"q = (1/2, 0, 0)": [-39, 23, 23, 25, 27, 30, 34, 38, 39, 41, 43, 44, 49, 54, 56, 59, 61, 64, 70, 70, 74, 79, 80, 85, 90, 90, 101, 103, 103, 105, 112, 114, 126, 128, 130, 131, 133, 138, 139, 141, 155, 159], "q = (0, 0, 1/2)": [13, 13, 17, 20, 24, 25, 29, 32, 37, 39, 51, 53, 54, 56, 57, 61, 62, 64, 71, 71, 76, 78, 83, 86, 90, 92, 92, 95, 100, 101, 104, 113, 113, 120, 134, 136, 138, 138, 140, 141, 152, 154], "q = (1/2, 0, 1/2)": [17, 26, 27, 31, 34, 34, 38, 43, 44, 46, 49, 50, 51, 54, 61, 62, 63, 65, 70, 72, 74, 75, 90, 91, 96, 101, 104, 104, 105, 105, 113, 114, 122, 127, 130, 132, 135, 139, 139, 142, 156, 159], "q = (0, 1/2, 0)": [25, 25, 35, 35, 37, 37, 45, 45, 48, 48, 58, 58, 60, 60, 64, 64, 71, 71, 72, 72, 73, 73, 89, 89, 93, 93, 95, 95, 99, 99, 100, 100, 106, 106, 129, 129, 134, 134, 138, 138, 149, 149], "q = (1/2, 1/2, 0)": [29, 29, 34, 34, 39, 39, 49, 49, 53, 53, 59, 59, 59, 59, 64, 64, 68, 68, 72, 72, 75, 75, 81, 81, 95, 95, 97, 97, 102, 102, 112, 112, 114, 114, 130, 130, 133, 133, 134, 134, 146, 146], "q = (1/2, 1/2, 1/2)": [32, 32, 40, 40, 48, 48, 50, 50, 51, 51, 56, 56, 60, 60, 65, 65, 67, 67, 75, 75, 77, 77, 91, 91, 96, 96, 100, 100, 106, 106, 112, 112, 119, 119, 123, 123, 131, 131, 134, 134, 146, 146], "q = (0, 1/2, 1/2)": [33, 33, 36, 36, 42, 42, 47, 47, 53, 53, 57, 57, 58, 58, 65, 65, 65, 65, 72, 72, 87, 87, 89, 89, 96, 96, 96, 96, 99, 99, 104, 104, 116, 116, 122, 122, 133, 133, 138, 138, 149, 149]}, "dispersion_cm-1": {"(ζ, 0, 0)": {"ζ = 0": [-44, 0, 0, 0, 20, 22, 24, 28, 33, 35, 42, 43, 44, 47, 56, 60, 65, 65, 65, 68, 73, 78, 81, 85, 85, 90, 91, 92, 99, 101, 106, 111, 114, 122, 131, 135, 135, 136, 140, 140, 152, 155], "ζ = 1/4*": [-41, 12, 16, 20, 26, 29, 32, 32, 34, 38, 41, 43, 50, 50, 56, 62, 62, 66, 69, 71, 77, 82, 82, 83, 87, 88, 91, 92, 101, 104, 111, 112, 116, 126, 131, 133, 136, 136, 139, 140, 154, 158], "ζ = 1/2": [-39, 23, 23, 25, 27, 30, 34, 38, 39, 41, 43, 44, 49, 54, 56, 59, 61, 64, 70, 70, 74, 79, 80, 85, 90, 90, 101, 103, 103, 105, 112, 114, 126, 128, 130, 131, 133, 138, 139, 141, 155, 159]}, "(0, ζ, 0)": {"ζ = 0": [-44, 0, 0, 0, 22, 24, 28, 33, 34, 36, 42, 43, 43, 55, 60, 60, 65, 65, 68, 72, 78, 81, 83, 85, 89, 91, 92, 93, 99, 101, 106, 111, 114, 116, 131, 135, 136, 138, 140, 142, 152, 154], "ζ = 1/4*": [-25, 24, 31, 35, 37, 41, 44, 46, 47, 52, 54, 56, 56, 59, 61, 64, 66, 67, 71, 74, 77, 79, 80, 83, 86, 89, 99, 101, 104, 107, 108, 109, 110, 114, 127, 131, 131, 132, 136, 136, 137, 147], "ζ = 1/2": [25, 25, 35, 35, 37, 37, 45, 45, 48, 48, 58, 58, 60, 60, 64, 64, 71, 71, 72, 72, 73, 73, 89, 89, 93, 93, 95, 95, 99, 99, 100, 100, 106, 106, 129, 129, 134, 134, 138, 138, 149, 149]}, "(0, 0, ζ)": {"ζ = 0": [0, 0, 0, 20, 22, 24, 28, 28, 33, 42, 42, 43, 47, 56, 60, 60, 65, 65, 68, 73, 78, 80, 82, 85, 90, 91, 92, 93, 99, 101, 104, 106, 114, 123, 131, 135, 135, 136, 139, 140, 152, 154], "ζ = 1/4*": [8, 8, 17, 21, 22, 23, 28, 31, 33, 40, 45, 50, 51, 56, 60, 62, 63, 63, 67, 74, 78, 79, 81, 87, 90, 91, 92, 95, 98, 101, 105, 107, 115, 126, 127, 135, 137, 137, 140, 142, 152, 154], "ζ = 1/2": [13, 13, 17, 20, 24, 25, 29, 32, 37, 39, 51, 53, 54, 56, 57, 61, 62, 64, 71, 71, 76, 78, 83, 86, 90, 92, 92, 95, 100, 101, 104, 113, 113, 120, 134, 136, 138, 138, 140, 141, 152, 154]}}, "density_of_states": {"bin_width_cm-1": 10, "percent_of_modes": [0, 1, 3, 8, 9, 11, 9, 9, 6, 7, 9, 5, 5, 9, 4, 2], "percent_imaginary": 0.5}, "mean_frequency_cm-1": null, "zero_point_energy_meV_per_atom": null, "vibrational_entropy_J_per_K_mol_atoms": null, "isochoric_heat_capacity_J_per_K_mol_atoms": null}, "ground_state": {"method": "r²SCAN+rVV10", "program": "our DFT code", "energy_above_hull_meV_per_atom": 73, "magnetic_order": "none"}, "notes_on_the_results": {"notes": ["There are imaginary modes at 2 of the 8 wavevectors that were calculated. The lowest calculated mode is 44i cm⁻¹ at Γ. It has 53% of its kinetic energy on Bi, 26% on Te and 21% on As, and moves the atoms mostly along c. As moves furthest. So the crystal would distort at 0 K, unless zero-point motion prevents it. Heat can make such a structure stable, which harmonic phonons can't show.", "The sums over the modes don't count as values, since they need every mode to be real. With every imaginary mode, which is 0.5% of all, taken as a real one of the same size, the sums over the zone give a mean frequency of 82 cm⁻¹, a zero-point energy of 15.3 meV per atom, and at 298 K an entropy of 51.1 and a heat capacity of 24.6 J/(K·mol of atoms).", "The remaining notes are on the crystal's structure and ground state.", "The crystal's strongest bonds, judged by their lengths, formed layers before its relaxation, and now form a three-dimensional network.", "Spin–orbit coupling takes the ground state's density of states at the Fermi level from 0.00 to 0.10 per eV per atom."]}, "run_times": {"this_property": ["Our DFT code, r²SCAN+rVV10 single point, 120 runs: from 17 s (14 atoms, 128 k-points) to 2.6 min (28 atoms, 64 k-points) on 16 vCPUs (AMD EPYC), summing to 3.1 h.", "Our DFT code, r²SCAN DFPT permittivity and Born charges with their ground state (14 atoms, 84 k-points, 700-point k-mesh for the density and further k-points of its own for the field's response): 9.6 min on 32 vCPUs (AMD EPYC).", "phonopy, phonon spectrum and thermal properties from given force constants (14 atoms): 8 s on 4 vCPUs (Intel Xeon).", "phonopy, phonon density of states from given force constants (14 atoms): 2 s on 4 vCPUs (Intel Xeon).", "phonopy, phonon dispersion from given force constants (14 atoms): 2 s on 4 vCPUs (Intel Xeon).", "Together these used 55 vCPU-hours."]}}